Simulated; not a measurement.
{"formula": "Y6MgPd2", "space_group": "Immm", "property": "orbital make-up of the electronic states", "method": {"name": "r²SCAN, with Löwdin's projections of the states", "program": "our DFT code", "known_error": "In our tests on 61 crystals, our DFT code and VASP agreed within 0.05 eV on a centre and 1 point on a share nine times in ten, but another choice of orbitals often changes a share by 10 to 60% of itself, and typically moves a centre by 0.1 eV, or by 0.3 for an early metal's d and 0.7 for a metal's p."}, "notes": ["Our DFT code projects the states on free atoms' orbitals, made orthogonal by Löwdin's method, and our own script averages over energy, so counts and shares are approximate.", "A shell's centre is the mean energy of the middle 80% of its filled states, over all its element's atoms, and its marks are the means around their 10% and 90% points. Its count includes its share of the bonds, so a formally empty shell has one too.", "Energies are from the Fermi level, and states are counted down to −12 eV, or −17 for Y 4d. A shell may have gaps between its marks, so its centre is a mean and needn't be a level. Weight in a distant band can pull a mark far out, and the centre too.", "Densities of states are of both spins, and are converged to about 5%, except beside narrow peaks and in dips. Those at the Fermi level are averaged over about 0.1 eV, so beside a steep edge they take in its tail.", "The rest of the states lies in shells that aren't named, such as most elements' outer s, or in no orbital, as between the atoms. Most metals' empty p shells aren't projected on, so their neighbours' counts and shares take in part of that weight.", "The d shell of Y is wide enough to take in part of the neighbours' states, so its weight in the filled states and at the Fermi level can be too high."], "caution": "The crystal's structure or ground state is in some doubt; see the notes after the results.", "values": {"filled_shells": {"Y 4d": {"electrons_per_atom": 2.1, "centre_eV": -1.31, "lower_mark_eV": -3.7, "upper_mark_eV": -0.2}, "Pd 4d": {"electrons_per_atom": 9.3, "centre_eV": -3.68, "lower_mark_eV": -4.3, "upper_mark_eV": -2.9}}, "states_at_the_fermi_level_per_eV_per_atom": 0.93, "mean_states_per_eV_per_atom_in_ranges_from_the_fermi_level": {"−1.5 to 0 eV": 0.78, "−0.3 to 0 eV": 1.03, "0 to 0.3 eV": 0.83, "0 to 1.5 eV": 1.17}, "shares_at_the_fermi_level_percent": {"Y 4d": 75, "Pd 4d": 2, "the rest": 22}, "states_at_the_fermi_level_per_eV_per_atom_of_its_element": {"Y 4d": 1.05, "Pd 4d": 0.095}}, "structure": {"cell": {"a": 9.504, "b": 9.839, "c": 10.506}, "sites": [["Y", "8l", 0, 0.1974, 0.2349], ["Y", "8m", 0.3019, 0, 0.3243], ["Y", "8n", 0.2917, 0.1827, 0], ["Mg", "2a", 0, 0, 0], ["Mg", "2c", 0.5, 0.5, 0], ["Pd", "4g", 0, 0.3414, 0], ["Pd", "4j", 0.5, 0, 0.1316]], "relaxed_in": "r²SCAN", "starting_structure": "a calculated one from the Alexandria database"}, "ground_state": {"method": "r²SCAN", "program": "our DFT code", "energy_above_hull_meV_per_atom": 12, "magnetic_order": "ferromagnetic", "kind_of_order_is_decided_in_this_method": false}, "notes_on_the_results": {"notes": ["Within 1.5 eV of the Fermi level the density of states, per eV and atom and averaged over about 0.1 eV, is highest (1.76) at +1.00 eV. Within 1.5 eV of the Fermi level it is lowest (0.42) at −1.40 eV.", "The remaining notes are on the crystal's structure and ground state.", "DFT often gives a metal weak moments that the real one lacks, so this one's may not be real."]}, "run_times": {"this_property": ["Our DFT code, r²SCAN single point with density of states (18 atoms, 5×5×5 k-mesh, 10×10×10 k-mesh for the density of states, spin-polarised): 3.2 min on 16 vCPUs (AMD EPYC)."]}}